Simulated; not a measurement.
{"formula": "Sr2GeSi", "space_group": "P2_1/m", "property": "orbital make-up of the electronic states", "method": {"name": "r²SCAN, with Löwdin's projections of the states", "program": "our DFT code", "known_error": "In our tests on 61 crystals, our DFT code and VASP agreed within 0.05 eV on a centre and 1 point on a share nine times in ten, but another choice of orbitals often changes a share by 10 to 60% of itself, and typically moves a centre by 0.1 eV, or by 0.3 for an early metal's d and 0.7 for a metal's p."}, "notes": ["Our DFT code projects the states on free atoms' orbitals, made orthogonal by Löwdin's method, and our own script averages over energy, so counts and shares are approximate.", "A shell's centre is the mean energy of the middle 80% of its filled states, over all its element's atoms, and its marks are the means around their 10% and 90% points. Its count includes its share of the bonds, so a formally empty shell has one too.", "Energies are from the Fermi level, and states are counted down to −17 eV. A shell may have gaps between its marks, so its centre is a mean and needn't be a level. Weight in a distant band can pull a mark far out, and the centre too.", "Densities of states are of both spins, and are converged to about 5%, except beside narrow peaks and in dips. Those at the Fermi level are averaged over about 0.1 eV, so beside a steep edge they take in its tail.", "The rest of the states lies in shells that aren't named, such as most elements' outer s, or in no orbital, as between the atoms. Most metals' empty p shells aren't projected on, so their neighbours' counts and shares take in part of that weight.", "The empty d shell of Sr is projected on for the shares, and not for the counts.", "The d shell of Sr is wide enough to take in part of the neighbours' states, so its weight at the Fermi level can be too high."], "values": {"filled_shells": {"Ge 4s": {"electrons_per_atom": 1.6, "centre_eV": -8.64, "lower_mark_eV": -10.3, "upper_mark_eV": -5.0}, "Ge 4p": {"electrons_per_atom": 3.6, "centre_eV": -2.53, "lower_mark_eV": -5.7, "upper_mark_eV": -1.0}, "Si 3p": {"electrons_per_atom": 3.5, "centre_eV": -2.42, "lower_mark_eV": -5.7, "upper_mark_eV": -1.0}}, "states_at_the_fermi_level_per_eV_per_atom": 0.28, "mean_states_per_eV_per_atom_in_ranges_from_the_fermi_level": {"−1.5 to 0 eV": 0.33, "−0.3 to 0 eV": 0.24, "0 to 0.3 eV": 0.42, "0 to 1.5 eV": 0.58}, "shares_at_the_fermi_level_percent": {"Sr 4d": 59, "Si 3p": 13, "Ge 4p": 13, "Ge 4s": 2, "the rest": 13}, "states_at_the_fermi_level_per_eV_per_atom_of_its_element": {"Sr 4d": 0.33, "Ge 4s": 0.025, "Ge 4p": 0.14, "Si 3p": 0.14}}, "structure": {"cell": {"a": 6.172, "b": 4.115, "c": 9.201, "beta": 105.06}, "sites": [["Sr", "2e", 0.2048, 0.25, 0.4301], ["Sr", "2e", 0.7083, 0.25, 0.9322], ["Ge", "2e", 0.6476, 0.25, 0.2838], ["Si", "2e", 0.1507, 0.25, 0.7827]], "relaxed_in": "r²SCAN", "starting_structure": "a calculated one from the Alexandria database"}, "ground_state": {"method": "r²SCAN", "program": "our DFT code", "energy_above_hull_meV_per_atom": 6, "magnetic_order": "none"}, "notes_on_the_results": {"notes": ["Within 1.5 eV of the Fermi level the density of states, per eV and atom and averaged over about 0.1 eV, is highest (0.77) at +0.50 eV. Within 1.5 eV of the Fermi level it is lowest (0.17) at −0.55 eV."]}, "run_times": {"this_property": ["Our DFT code, r²SCAN single point with density of states, 2 runs (8 atoms, 216 k-points, 1,408-point k-mesh for the density of states): 28 to 29 s each on 16 vCPUs (AMD EPYC).", "Of these, the runs added for the analysis of the shells (methods run: r²SCAN) used 7.5 vCPU-minutes.", "Of these, the runs added for the analysis of the Fermi level (methods run: r²SCAN) used 7.7 vCPU-minutes.", "A calculation may also rest on runs that weren't added for it."]}}